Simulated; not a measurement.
{"formula": "MnHPO3", "space_group": "P2_1/c", "property": "orbital make-up of the electronic states", "method": {"name": "r²SCAN+U (U = 1.7 eV on Mn), with Löwdin's projections of the states", "program": "our DFT code", "known_error": "In our tests on eleven compounds of Cr to Ni, VASP's U, which acts on other orbitals than our DFT code's, gave the d states 1 to 9 points more of the valence edge, in one made the lowest empty state another band's, and moved the d states' centre up by up to 0.4 eV and the anion's p down by up to 0.6 in the five where those were compared, while another choice of orbitals often changes a share by 10 to 60% of itself."}, "notes": ["Our DFT code projects the states on free atoms' orbitals, made orthogonal by Löwdin's method, and our own script averages over energy, so counts and shares are approximate.", "A shell's centre is the mean energy of the middle 80% of its filled states, over all its element's atoms, and its marks are the means around their 10% and 90% points. Its count includes its share of the bonds, so a formally empty shell has one too.", "What a shell has below the lowest energy that is counted, as in the 2s bands of N, O and F, is left out, so its count can be short.", "Energies are from the valence-band top, and states are counted down to −12 eV. A shell may have gaps between its marks, so its centre is a mean and needn't be a level. Weight in a distant band can pull a mark far out, and the centre too.", "The U lowers the filled states of the shell that it acts on and raises the empty ones, so these figures depend on its size.", "The shares of the highest filled and the lowest empty state are means over any states that are degenerate with them. Those within 0.3 eV can differ, since a flatter band nearby can outweigh that state.", "The rest of the states lies in shells that aren't named, such as most elements' outer s, or in no orbital, as between the atoms. Most metals' empty p shells aren't projected on, so their neighbours' counts and shares take in part of that weight.", "The remaining notes are on the crystal's structure and ground state.", "In our tests on oxides of divalent Mn or Ni, the gap in r²SCAN with a U was mostly too narrow, by up to 1.8 eV.", "r²SCAN+U can choose the wrong magnetic order, or give one to a crystal that really has none."], "values": {"filled_shells": {"Mn 3d": {"electrons_per_atom": 5.2, "centre_eV": -2.14, "lower_mark_eV": -4.8, "upper_mark_eV": -0.4}, "H 1s": {"electrons_per_atom": 1.1, "centre_eV": -5.01, "lower_mark_eV": -9.5, "upper_mark_eV": -1.8}, "P 3p": {"electrons_per_atom": 1.4, "centre_eV": -6.4, "lower_mark_eV": -8.2, "upper_mark_eV": -3.8}, "O 2p": {"electrons_per_atom": 5.1, "centre_eV": -3.97, "lower_mark_eV": -7.2, "upper_mark_eV": -1.5}}, "shares_within_0.3_eV_of_the_valence_band_top_percent": {"Mn 3d": 55, "O 2p": 39, "P 3p": 1, "H 1s": 1, "the rest": 4}, "shares_within_0.3_eV_of_the_conduction_band_bottom_percent": {"Mn 3d": 73, "P 3p": 4, "O 2p": 3, "H 1s": 2, "the rest": 19}, "shares_of_the_highest_filled_state_percent": {"Mn 3d": 53, "O 2p": 41, "H 1s": 2, "P 3p": 1, "the rest": 3}, "shares_of_the_lowest_empty_state_percent": {"Mn 3d": 51, "P 3p": 6, "O 2p": 4, "H 1s": 1, "the rest": 37}}, "structure": {"cell": {"a": 8.078, "b": 8.226, "c": 10.428, "beta": 124.89}, "sites": [["Mn", "4e", 0.027, 0.2083, 0.0127], ["Mn", "4e", 0.3219, 0.134, 0.8759], ["H", "4e", 0.2709, 0.5806, 0.877], ["H", "4e", 0.4007, 0.5062, 0.1449], ["P", "4e", 0.0919, 0.0074, 0.314], ["P", "4e", 0.4479, 0.6477, 0.2341], ["O", "4e", 0.0153, 0.5134, 0.3645], ["O", "4e", 0.0437, 0.084, 0.6518], ["O", "4e", 0.1493, 0.1746, 0.3934], ["O", "4e", 0.2833, 0.7288, 0.6411], ["O", "4e", 0.3483, 0.2081, 0.2273], ["O", "4e", 0.4687, 0.5917, 0.3838]], "relaxed_in": "r²SCAN+U (U = 1.7 eV on Mn)", "starting_structure": "a measured one from the Crystallography Open Database"}, "ground_state": {"method": "r²SCAN+U", "program": "our DFT code", "energy_above_hull_meV_per_atom": 0, "magnetic_order": "antiferromagnetic"}, "run_times": {"this_property": ["Our DFT code, r²SCAN+U single point with density of states (48 atoms, 36 k-points, 7×7×7 k-mesh for the density of states, spin-polarised): 9.6 min on 16 vCPUs (Intel Xeon)."]}}